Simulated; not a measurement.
{"series": "Wet etching by H₃PO₄, with 3 further water molecules: Ge–OGe(OH)₃, with OH or F on the centre", "what_changes": "the number of F groups on the centre", "about": "These values are gathered from the members' own records, and the series may have further members that aren't given here. A pair of members is compared in the methods that have both. The methods disagree on it if two put it in opposite orders, each by more than any stated margin, and it's otherwise too close to tell if one is within that margin. Signs are counted likewise. A percentage is null where the mean size is within the margin. Agreement between methods doesn't show that they're right.", "quantities": [{"quantity": "the free-energy barrier at 25 °C, in kJ/mol, as the largest rise from the separate reactants, their complex or an intermediate", "methods_and_checks": ["Each cluster is a free molecule, whose name gives the bond that breaks after a dash, or as atoms 1 and 2 of its SMILES, and one step's rate isn't a film's etch rate. The functionals' values are def2-TZVPD single points by PySCF 2.15.1, in SMD water unless another continuum is named, on B3LYP-D4's structures, which a learned potential proposed, and with B3LYP-D4's vibrations. Any CCSD(T) is Psi4 1.11's DLPNO, with MP2's correction to the basis limit and ωB97M-V's solvation. The separate reactants are the cluster alone, and the etchant with its waters, each at 1 mol/L but for water, which is pure. Every method's barrier is along the path whose top is the lowest found by ωB97M-V, though it may start from a minimum beside that path, and every method's highest free energy is on that same path, which needn't be the lowest by the other methods. These calculations missed their check against measurements. ωB97M-V's barriers are 13 kJ/mol (17%) off on average for molecules in water, and order 49 of 53 clearly different pairs rightly, but its differences are about as far off as the measured ones are large. Against films' etch rates it's 27 kJ/mol (30%) off for Si, Ge and their compounds, and 44 (54%) too low for metals' oxides. It orders only 24 of 35 clear pairs of films rightly, and wrongly makes nitride faster than silica in dilute HF, and Ge slower than Si in H₂O₂."], "members": [{"member": "Ge(OH)₃–OGe(OH)₃", "note": "Associative.", "ωB97M-V": 39.0, "PBE0-D3(BJ)": 33.7, "r²SCAN-D4": 24.5, "LC-ωPBE-D3(BJ)": 38.4, "ωB97M-V in C-PCM": 40.3}, {"member": "Ge(OH)₂F–OGe(OH)₃", "note": "Associative.", "ωB97M-V": 44.4, "PBE0-D3(BJ)": 41.5, "r²SCAN-D4": 45.0, "LC-ωPBE-D3(BJ)": 44.2, "ωB97M-V in C-PCM": 59.2}, {"member": "Ge(OH)F₂–OGe(OH)₃", "note": "Associative.", "ωB97M-V": 37.4, "PBE0-D3(BJ)": 30.7, "r²SCAN-D4": 33.3, "LC-ωPBE-D3(BJ)": 35.0, "ωB97M-V in C-PCM": 40.9}, {"member": "GeF₃–OGe(OH)₃", "note": "Associative.", "ωB97M-V": 48.5, "PBE0-D3(BJ)": 46.0, "r²SCAN-D4": 46.1, "LC-ωPBE-D3(BJ)": 49.0, "ωB97M-V in C-PCM": 60.8}], "agreement": {"margin": 4.0, "all methods": {"on_each_member's_sign": {"agree": 4, "disagree": 0}, "on_each_pair's_order": {"agree": 4, "disagree": 0, "too_close_to_tell": 2}}, "PBE0-D3(BJ) against ωB97M-V": {"on_each_member's_sign": {"agree": 4, "disagree": 0}, "on_each_pair's_order": {"agree": 5, "disagree": 0, "too_close_to_tell": 1}, "mean_difference": -4.35, "mean_absolute_difference_as_percent_of_the_mean_size": 10.3, "mean_absolute_difference_in_changes_between_members_as_percent_of_their_mean_size": 38.8}, "r²SCAN-D4 against ωB97M-V": {"on_each_member's_sign": {"agree": 4, "disagree": 0}, "on_each_pair's_order": {"agree": 4, "disagree": 0, "too_close_to_tell": 2}, "mean_difference": -5.1, "mean_absolute_difference_as_percent_of_the_mean_size": 12.8, "mean_absolute_difference_in_changes_between_members_as_percent_of_their_mean_size": 121.4}, "LC-ωPBE-D3(BJ) against ωB97M-V": {"on_each_member's_sign": {"agree": 4, "disagree": 0}, "on_each_pair's_order": {"agree": 5, "disagree": 0, "too_close_to_tell": 1}, "mean_difference": -0.675, "mean_absolute_difference_as_percent_of_the_mean_size": 2.2, "mean_absolute_difference_in_changes_between_members_as_percent_of_their_mean_size": 23.5}, "ωB97M-V in C-PCM against ωB97M-V": {"on_each_member's_sign": {"agree": 4, "disagree": 0}, "on_each_pair's_order": {"agree": 4, "disagree": 0, "too_close_to_tell": 2}, "mean_difference": 7.97, "mean_absolute_difference_as_percent_of_the_mean_size": 18.8, "mean_absolute_difference_in_changes_between_members_as_percent_of_their_mean_size": 127.4}}}, {"quantity": "the path's highest free energy above the separate reactants at 25 °C, in kJ/mol", "methods_and_checks": ["Each cluster is a free molecule, whose name gives the bond that breaks after a dash, or as atoms 1 and 2 of its SMILES, and one step's rate isn't a film's etch rate. The functionals' values are def2-TZVPD single points by PySCF 2.15.1, in SMD water unless another continuum is named, on B3LYP-D4's structures, which a learned potential proposed, and with B3LYP-D4's vibrations. Any CCSD(T) is Psi4 1.11's DLPNO, with MP2's correction to the basis limit and ωB97M-V's solvation. The separate reactants are the cluster alone, and the etchant with its waters, each at 1 mol/L but for water, which is pure. Every method's barrier is along the path whose top is the lowest found by ωB97M-V, though it may start from a minimum beside that path, and every method's highest free energy is on that same path, which needn't be the lowest by the other methods. These calculations missed their check against measurements. ωB97M-V's barriers are 13 kJ/mol (17%) off on average for molecules in water, and order 49 of 53 clearly different pairs rightly, but its differences are about as far off as the measured ones are large. Against films' etch rates it's 27 kJ/mol (30%) off for Si, Ge and their compounds, and 44 (54%) too low for metals' oxides. It orders only 24 of 35 clear pairs of films rightly, and wrongly makes nitride faster than silica in dilute HF, and Ge slower than Si in H₂O₂."], "members": [{"member": "Ge(OH)₃–OGe(OH)₃", "ωB97M-V": 39.0, "PBE0-D3(BJ)": 30.2, "r²SCAN-D4": 17.6, "LC-ωPBE-D3(BJ)": 38.4, "ωB97M-V in C-PCM": 40.3}, {"member": "Ge(OH)₂F–OGe(OH)₃", "ωB97M-V": 34.5, "PBE0-D3(BJ)": 27.9, "r²SCAN-D4": 21.2, "LC-ωPBE-D3(BJ)": 35.3, "ωB97M-V in C-PCM": 43.7}, {"member": "Ge(OH)F₂–OGe(OH)₃", "ωB97M-V": 13.3, "PBE0-D3(BJ)": 9.1, "r²SCAN-D4": 3.5, "LC-ωPBE-D3(BJ)": 13.5, "ωB97M-V in C-PCM": 10.5}, {"member": "GeF₃–OGe(OH)₃", "ωB97M-V": 14.8, "PBE0-D3(BJ)": 11.9, "r²SCAN-D4": 7.3, "LC-ωPBE-D3(BJ)": 17.8, "ωB97M-V in C-PCM": 15.8}], "agreement": {"margin": 4.0, "all methods": {"on_each_member's_sign": {"agree": 3, "disagree": 0, "too_close_to_tell": 1}, "on_each_pair's_order": {"agree": 4, "disagree": 0, "too_close_to_tell": 2}}, "PBE0-D3(BJ) against ωB97M-V": {"on_each_member's_sign": {"agree": 4, "disagree": 0}, "on_each_pair's_order": {"agree": 4, "disagree": 0, "too_close_to_tell": 2}, "mean_difference": -5.63, "mean_absolute_difference_as_percent_of_the_mean_size": 22.1, "mean_absolute_difference_in_changes_between_members_as_percent_of_their_mean_size": 20.8}, "r²SCAN-D4 against ωB97M-V": {"on_each_member's_sign": {"agree": 3, "disagree": 0, "too_close_to_tell": 1}, "on_each_pair's_order": {"agree": 4, "disagree": 0, "too_close_to_tell": 2}, "mean_difference": -13.0, "mean_absolute_difference_as_percent_of_the_mean_size": 51.2, "mean_absolute_difference_in_changes_between_members_as_percent_of_their_mean_size": 46.7}, "LC-ωPBE-D3(BJ) against ωB97M-V": {"on_each_member's_sign": {"agree": 4, "disagree": 0}, "on_each_pair's_order": {"agree": 4, "disagree": 0, "too_close_to_tell": 2}, "mean_difference": 0.85, "mean_absolute_difference_as_percent_of_the_mean_size": 4.5, "mean_absolute_difference_in_changes_between_members_as_percent_of_their_mean_size": 11.8}, "ωB97M-V in C-PCM against ωB97M-V": {"on_each_member's_sign": {"agree": 4, "disagree": 0}, "on_each_pair's_order": {"agree": 4, "disagree": 0, "too_close_to_tell": 2}, "mean_difference": 2.17, "mean_absolute_difference_as_percent_of_the_mean_size": 14.1, "mean_absolute_difference_in_changes_between_members_as_percent_of_their_mean_size": 37.5}}}, {"quantity": "the free energy of the whole reaction with the neutral reagent, between separate molecules with no explicit water at 25 °C, in kJ/mol", "methods_and_checks": ["Each cluster is a free molecule, whose name gives the bond that breaks after a dash, or as atoms 1 and 2 of its SMILES, and one step's rate isn't a film's etch rate. The functionals' values are def2-TZVPD single points by PySCF 2.15.1, in SMD water unless another continuum is named, on B3LYP-D4's structures, which a learned potential proposed, and with B3LYP-D4's vibrations. Any CCSD(T) is Psi4 1.11's DLPNO, with MP2's correction to the basis limit and ωB97M-V's solvation. The separate reactants are the cluster alone, and the etchant with its waters, each at 1 mol/L but for water, which is pure.", "Against eight measured equilibria, ωB97M-V's net reactions are 28 kJ/mol (109%) too favourable for the four in which HF replaces a borate's OH, and 6 (47%) off on average for the rest."], "members": [{"member": "Ge(OH)₃–OGe(OH)₃", "ωB97M-V": -1.2, "PBE0-D3(BJ)": -1.5, "r²SCAN-D4": -0.5, "LC-ωPBE-D3(BJ)": -1.7, "CCSD(T)": -0.3, "ωB97M-V in C-PCM": 4.0}, {"member": "Ge(OH)₂F–OGe(OH)₃", "ωB97M-V": 3.2, "PBE0-D3(BJ)": 2.2, "r²SCAN-D4": 2.9, "LC-ωPBE-D3(BJ)": 2.5, "CCSD(T)": 3.0, "ωB97M-V in C-PCM": 5.7}, {"member": "Ge(OH)F₂–OGe(OH)₃", "ωB97M-V": 14.5, "PBE0-D3(BJ)": 14.6, "r²SCAN-D4": 15.4, "LC-ωPBE-D3(BJ)": 13.2, "CCSD(T)": 15.7, "ωB97M-V in C-PCM": 23.6}, {"member": "GeF₃–OGe(OH)₃", "ωB97M-V": 15.2, "PBE0-D3(BJ)": 14.8, "r²SCAN-D4": 15.2, "LC-ωPBE-D3(BJ)": 14.9, "CCSD(T)": 15.6, "ωB97M-V in C-PCM": 18.4}], "agreement": {"margin": 4.0, "all methods": {"on_each_member's_sign": {"agree": 2, "disagree": 0, "too_close_to_tell": 2}, "on_each_pair's_order": {"agree": 4, "disagree": 0, "too_close_to_tell": 2}}, "PBE0-D3(BJ) against ωB97M-V": {"on_each_member's_sign": {"agree": 2, "disagree": 0, "too_close_to_tell": 2}, "on_each_pair's_order": {"agree": 4, "disagree": 0, "too_close_to_tell": 2}, "mean_difference": -0.4, "mean_absolute_difference_as_percent_of_the_mean_size": 5.3, "mean_absolute_difference_in_changes_between_members_as_percent_of_their_mean_size": 5.6}, "r²SCAN-D4 against ωB97M-V": {"on_each_member's_sign": {"agree": 2, "disagree": 0, "too_close_to_tell": 2}, "on_each_pair's_order": {"agree": 4, "disagree": 0, "too_close_to_tell": 2}, "mean_difference": 0.325, "mean_absolute_difference_as_percent_of_the_mean_size": 5.6, "mean_absolute_difference_in_changes_between_members_as_percent_of_their_mean_size": 7.1}, "LC-ωPBE-D3(BJ) against ωB97M-V": {"on_each_member's_sign": {"agree": 2, "disagree": 0, "too_close_to_tell": 2}, "on_each_pair's_order": {"agree": 5, "disagree": 0, "too_close_to_tell": 1}, "mean_difference": -0.7, "mean_absolute_difference_as_percent_of_the_mean_size": 8.2, "mean_absolute_difference_in_changes_between_members_as_percent_of_their_mean_size": 5.3}, "CCSD(T) against ωB97M-V": {"on_each_member's_sign": {"agree": 2, "disagree": 0, "too_close_to_tell": 2}, "on_each_pair's_order": {"agree": 4, "disagree": 0, "too_close_to_tell": 2}, "mean_difference": 0.575, "mean_absolute_difference_as_percent_of_the_mean_size": 7.9, "mean_absolute_difference_in_changes_between_members_as_percent_of_their_mean_size": 7.8}, "ωB97M-V in C-PCM against ωB97M-V": {"on_each_member's_sign": {"agree": 2, "disagree": 0, "too_close_to_tell": 2}, "on_each_pair's_order": {"agree": 4, "disagree": 0, "too_close_to_tell": 2}, "mean_difference": 5.0, "mean_absolute_difference_as_percent_of_the_mean_size": 58.7, "mean_absolute_difference_in_changes_between_members_as_percent_of_their_mean_size": 36.0}}}]}